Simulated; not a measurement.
{"series": "Exchange of hydroxide, oxide or water for C₂H₅NO₂, to give M(III) with 1 × glycinate, at a net charge of 0", "what_changes": "the element M", "about": "These values are gathered from the members' own records, and the series may have further members that aren't given here. A pair of members is compared in the methods that have both. The methods disagree on it if two put it in opposite orders, each by more than any stated margin, and it's otherwise too close to tell if one is within that margin. Signs are counted likewise. A percentage is null where the mean size is within the margin. Agreement between methods doesn't show that they're right.", "quantities": [{"quantity": "log₁₀ K of exchange, with 12 outer waters", "methods_and_checks": ["Single points in def2-TZVPD and SMD water, with any CCSD(T) in a local approximation (DLPNO) and near its basis limit, on B3LYP-D4's structures and vibrations of the lowest forms that a learned potential proposed, at 25 °C. Any CCSD(T) has ωB97M-V's outer waters. All methods share their arrangements, which scatter by about 6 kJ/mol a solute, so small differences between members may be chance. We found too few measured constants of this sort to check it. As a rough guide, this is the check of our binding constants. Against 553 binding constants that were measured, or follow from measured constants, ωB97M-V's values with 12 outer waters were 2.5 powers of ten off on average (50% of their mean size), with a mean error of +1.8."], "members": [{"member": "B", "note": "[B(OH)₃] + C₂H₅NO₂ ⇌ [B(C₂H₄NO₂)(OH)₂] + H₂O.", "ωB97M-V": -2.7, "PBE0-D3(BJ)": -3.4, "r²SCAN-D4": -4.6, "CCSD(T)": -2.4}, {"member": "As", "note": "[As(OH)₃] + C₂H₅NO₂ ⇌ [As(C₂H₄NO₂)(OH)₂] + H₂O. Its record lists a doubt.", "ωB97M-V": -5.5, "PBE0-D3(BJ)": -5.9, "r²SCAN-D4": -5.9, "CCSD(T)": -5.4}, {"member": "Sb", "note": "[Sb(OH)₃] + C₂H₅NO₂ ⇌ [Sb(C₂H₄NO₂)(OH)₂(H₂O)]. Its record lists a doubt.", "ωB97M-V": -3.0, "PBE0-D3(BJ)": -5.0, "r²SCAN-D4": -5.4, "CCSD(T)": -4.8}], "agreement": {"margin": 0.5, "all methods": {"on_each_member's_sign": {"agree": 3, "disagree": 0}, "on_each_pair's_order": {"agree": 1, "disagree": 0, "too_close_to_tell": 2}}, "PBE0-D3(BJ) against ωB97M-V": {"on_each_member's_sign": {"agree": 3, "disagree": 0}, "on_each_pair's_order": {"agree": 2, "disagree": 0, "too_close_to_tell": 1}, "mean_difference": -1.03, "mean_absolute_difference_as_percent_of_the_mean_size": 27.7, "mean_absolute_difference_in_changes_between_members_as_percent_of_their_mean_size": 57.1}, "r²SCAN-D4 against ωB97M-V": {"on_each_member's_sign": {"agree": 3, "disagree": 0}, "on_each_pair's_order": {"agree": 1, "disagree": 0, "too_close_to_tell": 2}, "mean_difference": -1.57, "mean_absolute_difference_as_percent_of_the_mean_size": 42.0, "mean_absolute_difference_in_changes_between_members_as_percent_of_their_mean_size": 71.4}, "CCSD(T) against ωB97M-V": {"on_each_member's_sign": {"agree": 3, "disagree": 0}, "on_each_pair's_order": {"agree": 2, "disagree": 0, "too_close_to_tell": 1}, "mean_difference": -0.467, "mean_absolute_difference_as_percent_of_the_mean_size": 19.6, "mean_absolute_difference_in_changes_between_members_as_percent_of_their_mean_size": 75.0}}}, {"quantity": "log₁₀ K of exchange, with no outer waters", "methods_and_checks": ["Single points in def2-TZVPD and SMD water, with any CCSD(T) in a local approximation (DLPNO) and near its basis limit, on B3LYP-D4's structures and vibrations of the lowest forms that a learned potential proposed, at 25 °C. Each species' form was chosen by ωB97M-V, allowing for outer waters, and so needn't be its lowest without them, or in another method. We found too few measured constants of this sort to check it. As a rough guide, this is the check of our binding constants. Against 553 binding constants that were measured, or follow from measured constants, ωB97M-V's values with no outer waters were 9.3 powers of ten off on average (185% of their mean size), with a mean error of +9.3."]}, {"quantity": "the product's shortest bond from the centre to that ligand, in Å", "methods_and_checks": ["B3LYP-D4 in C-PCM water, with no outer waters. Each species' form was chosen by ωB97M-V, allowing for outer waters, and so needn't be its lowest without them, or in another method."], "members": [{"member": "B", "note": "In [B(C₂H₄NO₂)(OH)₂].", "B3LYP-D4": 1.524}, {"member": "As", "note": "In [As(C₂H₄NO₂)(OH)₂].", "B3LYP-D4": 2.067}, {"member": "Sb", "note": "In [Sb(C₂H₄NO₂)(OH)₂(H₂O)].", "B3LYP-D4": 2.157}]}]}